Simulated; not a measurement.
{"formula": "Na2Cr2SiSe6", "space_group": "C2/m", "property": "Bader charges", "method": {"name": "r²SCAN, with Bader's analysis of the density", "program": "our DFT code", "known_error": "In our tests on over 100 crystals, our DFT code's and VASP's mean charges of an element differed by 0.01 e in the median, and by about 0.3 e at most, in perchlorates, where our DFT code's match a calculation with all the electrons."}, "notes": ["A Bader charge is not an oxidation state: in a salt it's usually smaller, and in an alloy it also counts how the atoms share the space.", "Our own script averages the atoms' charges, and gives any maximum of the density on a bond between two like atoms of a non-metal or metalloid to those atoms.", "The remaining notes are on the crystal's structure and ground state.", "r²SCAN can choose the wrong magnetic order, or give one to a crystal that really has none."], "caution": "The crystal's structure or ground state is in some doubt; see the notes after the results.", "values": {"mean_charges_e": {"Na": 0.86, "Cr": 1.27, "Si": 1.82, "Se": -1.01}, "mean_basin_volumes_Å3": {"Na": 9.9, "Cr": 10.7, "Si": 8.6, "Se": 32.0}}, "structure": {"cell": {"a": 6.355, "b": 10.945, "c": 7.296, "beta": 106.79}, "sites": [["Na", "4g", 0, 0.1693, 0], ["Cr", "4h", 0, 0.3332, 0.5], ["Si", "2c", 0, 0, 0.5], ["Se", "4i", 0.2537, 0, 0.3023], ["Se", "8j", 0.229, 0.1627, 0.6969]], "relaxed_in": "r²SCAN", "starting_structure": "a calculated one from the Alexandria database"}, "ground_state": {"method": "r²SCAN", "program": "our DFT code", "energy_above_hull_meV_per_atom": 25, "magnetic_order": "antiferromagnetic"}, "notes_on_the_results": {"notes": ["The remaining notes are on the crystal's structure and ground state.", "Without a U, the gap in r²SCAN of a compound with moments on an open d shell can be several times too narrow."]}, "run_times": {"this_property": ["Our DFT code, r²SCAN single point with Bader charges (22 atoms, 80 k-points, spin-polarised): 50 s on 16 vCPUs (Intel Xeon)."]}}